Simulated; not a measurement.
{"formula": "Ba2Mg6Ag3", "space_group": "P-62m", "property": "electric field gradients and quadrupole couplings", "method": {"name": "r²SCAN", "program": "dft", "known_error": "In our tests on 74 crystals, 83 quadrupole couplings of various elements lay typically 10% from the measured ones, and within 25% four times in five, though small ones can be far off."}, "notes": ["The gradients are for atoms at rest. Vzz is the tensor's principal value of largest size. A coupling is the size of eQVzz/h, for the isotope's tabulated quadrupole moment Q (Stone, IAEA, INDC(NDS)-0833, 2021). A site's number counts its element's sites in the structure's order."], "caution": "Some of these results are doubtful; see the notes after them.", "structure": {"cell": {"a": 8.687, "c": 4.693}, "sites": [["Ba", "2c", "1/3", "2/3", 0], ["Mg", "3f", 0.2005, 0, 0], ["Mg", "3g", 0.724, 0, 0.5], ["Ag", "3g", 0.3794, 0, 0.5]], "relaxed_in": "r²SCAN", "starting_structure": "a calculated one from the Alexandria database"}, "values": {"sites": {"Ba": {"Vzz_1e21_V_per_m2": 1.5, "asymmetry": 0.0, "isotope": "137Ba", "quadrupole_coupling_size_MHz": 8.55, "highest_NQR_line_MHz": 4.28}, "Mg1": {"Vzz_1e21_V_per_m2": 0.52, "asymmetry": 0.53, "Vzz_axis": "at right angles to c", "isotope": "25Mg", "quadrupole_coupling_size_MHz": 2.49, "highest_NQR_line_MHz": 0.712}, "Mg2": {"Vzz_1e21_V_per_m2": -0.44, "asymmetry": 0.88, "Vzz_axis": "at right angles to c", "isotope": "25Mg", "quadrupole_coupling_size_MHz": 2.13, "highest_NQR_line_MHz": 0.575}, "Ag": {"Vzz_1e21_V_per_m2": 5.06, "asymmetry": 0.9}}}, "ground_state": {"method": "r²SCAN", "program": "dft", "energy_above_hull_meV_per_atom": 87, "magnetic_order": "none"}, "notes_on_the_results": {"notes": ["At Mg1, a coarser mesh of k-points changes the gradient by 11%.", "At Mg2, a coarser mesh of k-points changes the gradient by 12%.", "At Ba and Ag, a coarser mesh of k-points may change the gradient by up to a quarter, or by 0.04 × 10²¹ V/m² where it is small.", "Where the asymmetry is near 1, Vzz's sign and axis say little."]}, "run_times": {"this_property": ["r²SCAN single point with electric field gradients (11 atoms, 896 k-points): 49 s on 16 vCPUs (Intel Xeon).", "r²SCAN single point with electric field gradients (11 atoms, 396 k-points): 56 s on 4 vCPUs (Intel Xeon).", "Together these used 17 vCPU-minutes."]}}